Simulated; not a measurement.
{"formula": "Pd12Te", "space_group": "P-1", "property": "magnetic ground state among collinear orders", "method": {"name": "r²SCAN", "program": "dft", "known_error": "On metals with no moment on V to Ni or in an f shell in our tests, it told rightly whether a magnet has a net moment or is an antiferromagnet in 4 of 7, gave moments to 7 of 18 that have no magnetic order, and made weak magnets' moments several times too large. Its competing phases and elements may have used any of our builds. Put on one zero, their energies agreed within 0.13 meV per atom in nine of ten, but about one magnetic run in fifty ended in another state."}, "notes": ["The moments are spins alone, and a site's is that within a sphere whose radius is about 0.4 of its atom's shortest bond.", "A label such as Pd1 counts that element's sites, in the structure's order.", "The values with spin–orbit coupling rest on a further run, with no atom moved and the spins started along c. All the others leave it out."], "caution": "Some of these results are doubtful; see the notes after them.", "values": {"magnetic_order": "ferromagnetic", "kind_of_order_is_decided_in_this_method": false, "net_moment_μB_per_formula_unit": 2.44, "magnetisation_T": 0.14, "site_moments_μB": {"Pd1": 0.12, "Pd2": 0.37, "Pd3": 0.33, "Pd4": 0.13, "Pd5": 0.06, "Pd6": 0.38, "Pd7": 0.3, "Pd8": 0.15, "Pd9": 0.04, "Pd10": 0.37, "Pd11": 0.04, "Pd12": 0.28}, "spin_polarisation_at_fermi_level_percent": -49, "with_spin_orbit": {"sizes_of_spin_moments_μB": {"Pd": {"from": 0.03, "to": 0.35}}, "net_spin_moment_μB_per_formula_unit": 2.23}, "without_it_on_the_same_k_points": {"sizes_of_spin_moments_μB": {"Pd": {"from": 0.03, "to": 0.37}}, "net_spin_moment_μB_per_formula_unit": 2.37}, "list_of_orders": [{"order": "spins opposed in none of the Pd10–Pd10 pairs at 2.83 Å, none of the Pd3–Pd3 pairs at 4.76 Å, all of the Pd8–Pd8 pairs at 6.35 Å and all of the Pd12–Pd3 pairs at 7.46 Å", "energy_meV_per_magnetic_atom": -0.3}, {"order": "parallel spins (0.3 μB on only 6/7 of the Pd)", "energy_meV_per_magnetic_atom": 0}, {"order": "spins opposed in none of the Pd10–Pd10 pairs at 2.83 Å, all of the Pd3–Pd3 pairs at 4.76 Å and none of the Pd12–Pd3 pairs at 7.46 Å (0.2 μB on only 4/7 of the Pd)", "energy_meV_per_magnetic_atom": 5.9}]}, "structure": {"cell": {"a": 4.828, "b": 7.47, "c": 11.839, "alpha": 100.77, "beta": 105.8, "gamma": 90.94}, "sites": [["Pd", "2i", 0.125, 0.0568, 0.3206], ["Pd", "2i", 0.0261, 0.8663, 0.9062], ["Pd", "2i", 0.1626, 0.7874, 0.1306], ["Pd", "2i", 0.0684, 0.5998, 0.7147], ["Pd", "2i", 0.3045, 0.7103, 0.359], ["Pd", "2i", 0.2145, 0.5203, 0.9435], ["Pd", "2i", 0.3563, 0.4388, 0.1694], ["Pd", "2i", 0.2669, 0.2518, 0.7569], ["Pd", "2i", 0.5183, 0.367, 0.4017], ["Pd", "2i", 0.4055, 0.1735, 0.9815], ["Pd", "2i", 0.2988, -0.0261, 0.5617], ["Pd", "2i", 0.5456, 0.0945, 0.2066], ["Te", "2i", 0.1335, 0.2963, 0.5261]], "relaxed_in": "r²SCAN", "starting_structure": "a calculated one from the Open Quantum Materials Database"}, "ground_state": {"method": "r²SCAN", "program": "dft", "energy_above_hull_meV_per_atom": 17}, "notes_on_the_results": {"notes": ["By their coarse meshes of k-points, the list's energies can be several meV off.", "The polarisation is averaged over about 0.1 eV, and is negative since it favours the minority spin.", "The crystal's relaxation moved far from the starting structure.", "The magnetic order is undecided, since the lowest states are too close to rank with confidence. One of them has opposed spins and no net moment, and the values are for another. DFT often gives a metal weak moments that the real one lacks, so this one's may not be real.", "No state is clearly lower than this one, of those found from 53 collinear starts. The list's distances and energies, per magnetic atom, are from rougher runs with fewer k-points, on the structure relaxed from parallel spins. With the full k-points, and relaxed only where that promised a gain, the best other state lies 0.3 meV per magnetic atom lower. That is so slight that parallel spins are shown by convention. The list leaves out further states, from +6.0 up. The atoms that count as magnetic here are half of the Pd."]}}